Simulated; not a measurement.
{"formula": "Ba3UZr2O9", "space_group": "P-3m1", "property": "phonon spectrum", "method": {"name": "harmonic phonons by finite displacements in r²SCAN+U", "program": "Our DFT code for the forces and phonopy 4.13 for the interpolation, with our own scripts for the force constants and sums", "known_error": "In our tests of r²SCAN, 11 of 136 crystals with a measured structure had an imaginary mode, and in 7 crystals whose lowest mode was at 20i to 73i cm⁻¹, VASP's lay within 9 cm⁻¹ of it."}, "notes": ["The force constants are from frozen waves at 4 distinct wavevectors, on a superlattice that is at least 12 Å across.", "The LO–TO splitting is from Born charges and ε∞ found by perturbation theory in our DFT code with PBEsol+U, on the crystal as relaxed in PBEsol+U, with a U of 4 eV on uranium, so the longitudinal modes and the highest frequency are less sure than the rest.", "The optical frequencies at Γ are without the shift of the longitudinal modes.", "The zone's boundary is listed only where a wave doubles the cell.", "The dispersion's lines are in the reciprocal axes of the conventional cell, and run from Γ up to the wave that doubles the primitive cell. A point with * is interpolated, which is least sure for the lowest branches, and can make a real mode imaginary. At ζ = 0 the longitudinal modes have their shift for that direction.", "A negative frequency is an imaginary one.", "The vibrations are calculated without spin–orbit coupling, which can shift them with such heavy atoms.", "The remaining notes are on the crystal's structure and ground state.", "The ground state's moments on uranium are the spins alone, without the orbital moments that spin–orbit coupling brings. The real moments on uranium, and their order, may be quite different, or they may vanish.", "In our tests on UO₂, CeO₂ and CeF₃, the gap in r²SCAN+U was about 1 to 3 eV too narrow (against the measured gaps in Chen and Kaltsoyannis, J. Phys. Chem. C 126, 11426, 2022; Lukens et al., Chemical Science, 2023; and Itoh et al., Journal of Luminescence, 2009).", "With spin–orbit coupling a gap in r²SCAN+U is usually too narrow, so it needn't be nearer the real one than the gap without.", "r²SCAN+U can choose the wrong magnetic order, or give one to a crystal that really has none."], "caution": "Some of these results are doubtful; see the notes after them.", "values": {"has_imaginary_modes": true, "most_imaginary_frequency_cm-1": -108, "most_imaginary_at": "A", "highest_frequency_cm-1": 785, "optical_frequencies_at_gamma_cm-1": [-34, -32, 29, 29, 50, 50, 64, 67, 75, 75, 76, 76, 84, 84, 90, 162, 162, 171, 171, 171, 185, 231, 231, 232, 249, 262, 262, 298, 298, 332, 332, 357, 363, 439, 439, 482, 482, 489, 515, 515, 765, 765], "highest_longitudinal_frequency_at_gamma_cm-1": 766, "frequencies_at_zone_boundary_cm-1": {"A": [-108, -108, -107, 56, 56, 57, 57, 74, 83, 83, 86, 92, 92, 95, 97, 97, 110, 125, 159, 161, 163, 163, 202, 202, 231, 231, 241, 241, 261, 284, 284, 336, 342, 342, 346, 382, 437, 437, 494, 494, 506, 506, 697, 723, 785], "M": [-78, 56, 56, 62, 68, 68, 68, 74, 81, 83, 98, 109, 115, 119, 122, 124, 134, 147, 160, 176, 177, 178, 207, 216, 223, 228, 254, 255, 258, 275, 280, 308, 318, 357, 378, 393, 433, 458, 466, 493, 510, 522, 717, 730, 753], "L": [46, 48, 57, 64, 64, 69, 69, 71, 72, 81, 93, 95, 117, 118, 119, 124, 124, 143, 175, 188, 190, 197, 199, 206, 218, 231, 233, 251, 257, 284, 289, 295, 309, 368, 375, 392, 444, 452, 473, 476, 511, 520, 699, 744, 748]}, "dispersion_cm-1": {"(ζ, 0, 0)": {"ζ = 0": [-34, -32, 0, 0, 0, 29, 38, 50, 50, 64, 67, 75, 75, 76, 79, 84, 90, 115, 162, 169, 171, 171, 185, 197, 231, 232, 249, 262, 262, 298, 298, 327, 332, 345, 357, 363, 439, 439, 482, 489, 514, 515, 664, 765, 765], "ζ = 1/4*": [-69, 44, 46, 59, 62, 68, 69, 72, 74, 76, 81, 83, 90, 95, 99, 115, 122, 127, 160, 164, 164, 184, 191, 199, 223, 224, 244, 256, 269, 284, 299, 322, 326, 345, 372, 379, 436, 447, 487, 491, 506, 513, 684, 755, 760], "ζ = 1/2": [-78, 56, 56, 62, 68, 68, 68, 74, 81, 83, 98, 109, 115, 119, 122, 124, 134, 147, 160, 176, 177, 178, 207, 216, 223, 228, 254, 255, 258, 275, 280, 308, 318, 357, 378, 393, 433, 458, 466, 493, 510, 522, 717, 730, 753]}, "(ζ, ζ, 0)": {"ζ = 0": [-34, -32, 0, 0, 0, 29, 38, 50, 50, 64, 67, 75, 75, 76, 79, 84, 90, 115, 162, 169, 171, 171, 185, 197, 231, 232, 249, 262, 262, 298, 298, 327, 332, 345, 357, 363, 439, 439, 482, 489, 514, 515, 664, 765, 765], "ζ = 1/3*": [53, 53, 54, 58, 58, 68, 68, 71, 74, 78, 82, 82, 106, 106, 115, 161, 161, 161, 180, 182, 182, 197, 197, 202, 235, 242, 242, 256, 262, 262, 289, 299, 299, 370, 370, 394, 459, 459, 471, 474, 474, 541, 730, 737, 737], "ζ = 1/2": [-78, 56, 56, 62, 68, 68, 68, 74, 81, 83, 98, 109, 115, 119, 122, 124, 134, 147, 160, 176, 177, 178, 207, 216, 223, 228, 254, 255, 258, 275, 280, 308, 318, 357, 378, 393, 433, 458, 466, 493, 510, 522, 717, 730, 753]}, "(0, 0, ζ)": {"ζ = 0": [-34, -32, 0, 0, 0, 29, 29, 50, 50, 67, 75, 75, 76, 76, 81, 84, 84, 116, 162, 162, 171, 171, 171, 209, 231, 231, 249, 262, 262, 298, 298, 324, 332, 332, 357, 375, 439, 439, 482, 482, 515, 515, 668, 765, 766], "ζ = 1/4*": [-92, -86, -86, 35, 35, 59, 67, 67, 76, 80, 80, 82, 82, 84, 87, 96, 96, 114, 162, 162, 167, 186, 186, 189, 225, 225, 256, 261, 261, 287, 287, 331, 338, 338, 350, 380, 438, 438, 487, 487, 511, 511, 679, 743, 780], "ζ = 1/2": [-108, -108, -107, 56, 56, 57, 57, 74, 83, 83, 86, 92, 92, 95, 97, 97, 110, 125, 159, 161, 163, 163, 202, 202, 231, 231, 241, 241, 261, 284, 284, 336, 342, 342, 346, 382, 437, 437, 494, 494, 506, 506, 697, 723, 785]}}, "density_of_states": {"bin_width_cm-1": 40, "percent_of_modes": [1, 18, 13, 7, 10, 8, 8, 5, 3, 5, 1, 5, 7, 1, 0, 0, 0, 2, 4, 1], "percent_imaginary": 2.5}, "mean_frequency_cm-1": null, "zero_point_energy_meV_per_atom": null, "vibrational_entropy_J_per_K_mol_atoms": null, "isochoric_heat_capacity_J_per_K_mol_atoms": null}, "structure": {"cell": {"a": 6.05, "c": 7.478}, "sites": [["Ba", "1a", 0, 0, 0], ["Ba", "2d", "1/3", "2/3", 0.3236], ["U", "1b", 0, 0, 0.5], ["Zr", "2d", "1/3", "2/3", 0.8395], ["O", "3e", 0.5, 0, 0], ["O", "6i", 0.1712, 0.8288, 0.6776]], "relaxed_in": "r²SCAN+U (U = 1 eV on uranium)", "starting_structure": "a calculated one from the Alexandria database"}, "ground_state": {"method": "r²SCAN+U", "program": "our DFT code", "energy_above_hull_meV_per_atom": 20, "magnetic_order": "ferromagnetic", "kind_of_order_is_decided_in_this_method": false}, "notes_on_the_results": {"notes": ["There are imaginary modes at 3 of the 4 wavevectors that were calculated. The lowest calculated mode is 108i cm⁻¹ at A. It has 100% of its kinetic energy on O. O moves furthest. So the crystal would distort at 0 K, unless zero-point motion prevents it. Heat can make such a structure stable, which harmonic phonons can't show.", "The sums over the modes don't count as values, since they need every mode to be real. With every imaginary mode, which is 2.5% of all, taken as a real one of the same size, the sums over the zone give a mean frequency of 250 cm⁻¹, a zero-point energy of 46.5 meV per atom, and at 298 K an entropy of 29.8 and a heat capacity of 21.4 J/(K·mol of atoms). The lowest gap in the spectrum runs from 394 to 433 cm⁻¹.", "The forces are those of its calculated ferromagnetic order at 0 K.", "The remaining notes are on the crystal's structure and ground state.", "The magnetic order is undecided, since the lowest states are too close to rank with confidence.", "The gap depends on the order: in r²SCAN+U and on the same k-points, another state, with opposed spins and no net moment, has a gap that is 0.06 eV wider."]}, "run_times": {"this_property": ["Our DFT code, r²SCAN+U single point (15 atoms, 144 k-points, spin-polarised): 88 s on 4 vCPUs (Intel Xeon).", "Our DFT code, r²SCAN+U single point, 52 runs (spin-polarised): from 45 s (15 atoms, 144 k-points) to 2.2 min (30 atoms, 72 k-points) on 16 vCPUs, summing to 75 min.", "Our DFT code, PBEsol+U single point, 5 runs (15 atoms, spin-polarised): from 4 s (18 k-points, light settings) to 13 s (144 k-points) on 4 vCPUs (AMD EPYC), summing to 34 s.", "Our DFT code, PBEsol+U search for the lowest filling of the orbitals, 2 runs (15 atoms, 18 k-points, spin-polarised, light settings): 4 to 24 s each on 4 vCPUs (AMD EPYC).", "Our DFT code, PBEsol+U relaxation (15 atoms, 36 k-points, spin-polarised, 8 steps): 31 s on 4 vCPUs (AMD EPYC).", "Our DFT code, PBEsol+U single point with band energies (15 atoms, 144 k-points, bands at 38 k-points, spin-polarised): 8 s on 16 vCPUs (AMD EPYC).", "Our DFT code, PBEsol+U single point with band energies (15 atoms, 144 k-points, bands at 7 k-points, spin-polarised): 12 s on 4 vCPUs (AMD EPYC).", "Our DFT code, PBEsol+U DFPT permittivity and Born charges with their ground state (15 atoms, 100 k-points, 384-point k-mesh for the field's response in a reduced basis, spin-polarised): 1.9 min on 16 vCPUs (AMD EPYC).", "phonopy, phonon spectrum and thermal properties from given force constants (15 atoms): 5 s on 4 vCPUs (AMD EPYC).", "phonopy, phonon density of states from given force constants (15 atoms): 3 s on 4 vCPUs (AMD EPYC).", "phonopy, phonon dispersion from given force constants (15 atoms): 2 s on 4 vCPUs (AMD EPYC).", "Together these used 21 vCPU-hours."]}}